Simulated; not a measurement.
{"formula": "CaMg4Ge3", "space_group": "P4/mmm", "property": "electric field gradients and quadrupole couplings", "method": {"name": "r²SCAN", "program": "dft", "known_error": "In our tests on 74 crystals, 83 quadrupole couplings of various elements lay typically 10% from the measured ones, and within 25% four times in five, though small ones can be far off."}, "notes": ["The gradients are for atoms at rest. Vzz is the tensor's principal value of largest size. A coupling is the size of eQVzz/h, for the isotope's tabulated quadrupole moment Q (Stone, IAEA, INDC(NDS)-0833, 2021). A site's number counts its element's sites in the structure's order."], "caution": "Some of these results are doubtful; see the notes after them.", "values": {"sites": {"Ca": {"Vzz_1e21_V_per_m2": 0.42, "asymmetry": 0.0, "isotope": "43Ca", "quadrupole_coupling_size_MHz": 0.418, "highest_NQR_line_MHz": 0.089}, "Mg": {"Vzz_1e21_V_per_m2": -0.11, "asymmetry": 0.85, "Vzz_axis": "along c", "isotope": "25Mg", "quadrupole_coupling_size_MHz": 0.526, "highest_NQR_line_MHz": 0.142}, "Ge1": {"Vzz_1e21_V_per_m2": 2.0, "asymmetry": 0.0, "isotope": "73Ge", "quadrupole_coupling_size_MHz": 9.5, "highest_NQR_line_MHz": 1.58}, "Ge2": {"Vzz_1e21_V_per_m2": 9.18, "asymmetry": 0.0, "isotope": "73Ge", "quadrupole_coupling_size_MHz": 43.5, "highest_NQR_line_MHz": 7.25}}}, "structure": {"cell": {"a": 4.467, "c": 8.778}, "sites": [["Ca", "1a", 0, 0, 0], ["Mg", "4i", 0, 0.5, 0.3172], ["Ge", "1b", 0, 0, 0.5], ["Ge", "2h", 0.5, 0.5, 0.1424]], "relaxed_in": "r²SCAN", "starting_structure": "a guess, made by putting other elements into another crystal's structure, and relaxing or resizing it with learned potentials"}, "ground_state": {"method": "r²SCAN", "program": "dft", "energy_above_hull_meV_per_atom": 37, "magnetic_order": "none"}, "notes_on_the_results": {"notes": ["At Mg, a coarser mesh of k-points changes the gradient by 7%.", "At Ca, Ge1 and Ge2, a coarser mesh of k-points may change the gradient by up to a quarter, or by 0.04 × 10²¹ V/m² where it is small.", "Where the asymmetry is near 1, Vzz's sign and axis say little."]}, "run_times": {"this_property": ["r²SCAN single point with electric field gradients (8 atoms, 2,250 k-points): 12 s on 16 vCPUs (AMD EPYC).", "r²SCAN single point with electric field gradients (8 atoms, 980 k-points): 17 s on 4 vCPUs (AMD EPYC).", "Together these used 4.3 vCPU-minutes."]}}